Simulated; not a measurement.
{"formula": "WNi2Ru", "space_group": "P4/mmm", "property": "Bader charges", "method": {"name": "r²SCAN, with Bader's analysis of the density", "program": "our DFT code", "known_error": "In our tests on over 100 crystals, our DFT code's and VASP's mean charges of an element differed by 0.01 e in the median, and by about 0.3 e at most, in perchlorates, where our DFT code's match a calculation with all the electrons."}, "notes": ["A Bader charge is not an oxidation state: in a salt it's usually smaller, and in an alloy it also counts how the atoms share the space.", "Our own script averages the atoms' charges, and gives any maximum of the density on a bond between two like atoms of a non-metal or metalloid to those atoms.", "Electrons between the atoms, as in an electride, count as an atom's unless the density has a maximum there.", "The values leave out spin–orbit coupling."], "structure": {"cell": {"a": 3.634, "c": 3.781}, "sites": [["W", "1a", 0, 0, 0], ["Ni", "2e", 0, 0.5, 0.5], ["Ru", "1c", 0.5, 0.5, 0]], "relaxed_in": "r²SCAN", "starting_structure": "a calculated one from the Alexandria database"}, "values": {"mean_charges_e": {"W": 0.85, "Ni": -0.2, "Ru": -0.45}, "mean_basin_volumes_Å3": {"W": 13.5, "Ni": 10.9, "Ru": 14.6}}, "ground_state": {"method": "r²SCAN", "program": "our DFT code", "energy_above_hull_meV_per_atom": 53, "magnetic_order": "none"}, "run_times": {"this_property": ["Our DFT code, r²SCAN single point with Bader charges (4 atoms, 3,888 k-points): 24 s on 4 vCPUs (Intel Xeon)."]}}